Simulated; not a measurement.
{"formula": "RhPt2Zn4", "space_group": "I4/mmm", "property": "plasma frequency and Fermi velocity", "method": {"name": "r²SCAN", "program": "The DFT code and BoltzTraP2 26.3.1", "known_error": "In our tests on 28 metals, its plasma frequencies missed the measured ones by 13% in the median and were mostly too high, most of all in the magnets Fe and FeSn, at 1.7 and 2.6 times the measured."}, "notes": ["BoltzTraP2 interpolated the bands from 453 irreducible k-points. The sums over the Fermi surface are at 300 K, without spin–orbit coupling. The plasma frequency is Drude's, unscreened. All electrons are taken to have one mean free path λ, which isn't calculated. Correlations that make electrons heavier are left out."], "values": {"plasma_frequency_eV": 5.51, "rms_fermi_velocity_1e5_m_per_s": 8.57, "resistivity_times_mean_free_path_1e-16_ohm_m2": 14.6, "lowest_plasma_frequency_eV": 4.47, "highest_plasma_frequency_eV": 7.15, "resistivity_times_mean_free_path_along_best_axis_1e-16_ohm_m2": 8.83, "resistivity_times_mean_free_path_along_worst_axis_1e-16_ohm_m2": 21.9}, "structure": {"cell": {"a": 5.833, "c": 6.265}, "sites": [["Rh", "2a", 0, 0, 0], ["Pt", "4c", 0, 0.5, 0], ["Zn", "8f", 0.25, 0.25, 0.25]], "relaxed_in": "r²SCAN", "starting_structure": "a calculated one from the Alexandria database"}, "ground_state": {"method": "r²SCAN", "program": "dft", "energy_above_hull_meV_per_atom": 35, "magnetic_order": "none"}, "notes_on_the_results": {"notes": ["The plasma frequency is 4.47 eV in the ab plane and 7.15 along c, with a root mean square of 5.51. On their own k-mesh, these sums have 0.24 states per eV and atom at the Fermi level.", "The resistivity times λ is 21.9 × 10⁻¹⁶ Ω m² in the ab plane and 8.83 along c, with a harmonic mean of 14.6."]}, "run_times": {"this_property": ["r²SCAN single point with band energies, 2 runs (7 atoms, 8×8×8 k-mesh): 13 s (bands at 75 k-points) and 18 s (bands at 180 k-points) on 4 vCPUs (AMD EPYC).", "r²SCAN single point with band energies, 3 runs (7 atoms, 8×8×8 k-mesh): from 10 s (bands at 453 k-points) to 11 s (bands at 320 k-points) on 16 vCPUs (AMD EPYC), summing to 32 s.", "BoltzTraP2, band interpolation and Boltzmann transport, 3 runs (7 atoms, 5 bands): from 8 s (75 irreducible k-points) to 11 s (453 irreducible k-points) on 4 vCPUs (AMD EPYC), summing to 27 s.", "Together these used 12 vCPU-minutes."]}}